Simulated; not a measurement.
{"formula": "Cu6ZnO8", "space_group": "Fm-3m", "property": "Bader charges", "method": {"name": "r²SCAN, with Bader's analysis of the density", "program": "our DFT code", "known_error": "In our tests on over 100 crystals, our DFT code's and VASP's mean charges of an element differed by 0.01 e in the median, and by about 0.3 e at most, in perchlorates, where our DFT code's match a calculation with all the electrons."}, "notes": ["A Bader charge is not an oxidation state: in a salt it's usually smaller, and in an alloy it also counts how the atoms share the space.", "Our own script averages the atoms' charges, and gives any maximum of the density on a bond between two like atoms of a non-metal or metalloid to those atoms.", "Electrons between the atoms, as in an electride, count as an atom's unless the density has a maximum there.", "The remaining notes are on the crystal's structure and ground state.", "Without a U, r²SCAN can turn an insulating oxide or halide with moments into a metal.", "r²SCAN can give a metal moments that are too large, or that the real one lacks, and can choose the wrong order."], "caution": "The crystal's structure or ground state is in some doubt; see the notes after the results.", "structure": {"cell": {"a": 9.012}, "sites": [["Cu", "24d", 0, 0.25, 0.25], ["Zn", "4a", 0, 0, 0], ["O", "32f", 0.1417, 0.1417, 0.1417]], "relaxed_in": "r²SCAN", "starting_structure": "a calculated one, made by putting other elements into a structure from the Materials Project or the Crystallography Open Database and relaxing it with the learned potential PET-OMat"}, "values": {"mean_charges_e": {"Cu": 1.15, "Zn": 1.41, "O": -1.04}, "mean_basin_volumes_Å3": {"Cu": 13.6, "Zn": 8.6, "O": 11.2}}, "ground_state": {"method": "r²SCAN", "program": "our DFT code", "energy_above_hull_meV_per_atom": 46, "magnetic_order": "ferrimagnetic", "kind_of_order_is_decided_in_this_method": false}, "notes_on_the_results": {"notes": ["The remaining notes are on the crystal's structure and ground state.", "The magnetic order is undecided, since the lowest states are too close to rank with confidence.", "In its magnetic order, a distortion strains the crystal by up to 0.7% and shifts atoms by up to 0.03 Å, which is averaged out in the structure that is given."]}, "run_times": {"this_property": ["Our DFT code, r²SCAN single point with Bader charges (15 atoms, 8×8×8 k-mesh, spin-polarised): 53 s on 16 vCPUs (AMD EPYC)."]}}